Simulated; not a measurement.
{"formula": "BaYSi4", "space_group": "Pbam", "property": "plasma frequency and Fermi velocity", "method": {"name": "r²SCAN", "program": "The DFT code and BoltzTraP2 26.3.1", "known_error": "In our tests on 28 metals, its plasma frequencies missed the measured ones by 13% in the median and were mostly too high, most of all in the magnets Fe and FeSn, at 1.7 and 2.6 times the measured."}, "notes": ["BoltzTraP2 interpolated the bands from 9027 irreducible k-points. The sums over the Fermi surface are at 300 K, without spin–orbit coupling. The plasma frequency is Drude's, unscreened. All electrons are taken to have one mean free path λ, which isn't calculated. Correlations that make electrons heavier are left out."], "values": {"plasma_frequency_eV": 2.34, "rms_fermi_velocity_1e5_m_per_s": 3.38, "resistivity_times_mean_free_path_1e-16_ohm_m2": 34.2, "lowest_plasma_frequency_eV": 2.08, "highest_plasma_frequency_eV": 2.49, "resistivity_times_mean_free_path_along_best_axis_1e-16_ohm_m2": 30.8, "resistivity_times_mean_free_path_along_worst_axis_1e-16_ohm_m2": 39.7}, "structure": {"cell": {"a": 7.989, "b": 15.414, "c": 4.461}, "sites": [["Ba", "4g", 0.1202, 0.1508, 0], ["Y", "4g", 0.1289, 0.4123, 0], ["Si", "4h", 0.0295, 0.6936, 0.5], ["Si", "4h", 0.1204, 0.5455, 0.5], ["Si", "4h", 0.1292, 0.9578, 0.5], ["Si", "4h", 0.2275, 0.8084, 0.5]], "relaxed_in": "r²SCAN", "starting_structure": "a calculated one from the Alexandria database"}, "ground_state": {"method": "r²SCAN", "program": "dft", "energy_above_hull_meV_per_atom": 94, "magnetic_order": "none"}, "notes_on_the_results": {"notes": ["The plasma frequency is 2.49 eV along a, 2.43 along c and 2.08 along b, with a root mean square of 2.34. On their own k-mesh, these sums have 0.42 states per eV and atom at the Fermi level.", "The resistivity times λ is 30.8 × 10⁻¹⁶ Ω m² along c, 33.3 along a and 39.7 along b, with a harmonic mean of 34.2."]}, "run_times": {"this_property": ["r²SCAN single point with band energies, 22 runs (24 atoms, 80 k-points): from 14 s (bands at 40 k-points) to 3.0 min (bands at 1,092 k-points) on 16 vCPUs, summing to 27 min.", "BoltzTraP2, band interpolation and Boltzmann transport, 5 runs (24 atoms): from 2 s (9 bands, 40 irreducible k-points) to 9 s (10 bands, 1,260 irreducible k-points) on 4 vCPUs, summing to 20 s.", "BoltzTraP2, band interpolation and Boltzmann transport, 2 runs (24 atoms, 10 bands): 39 s (3,276 irreducible k-points) and 4.5 min (9,027 irreducible k-points) on 32 vCPUs (AMD EPYC).", "Together these used 9.9 vCPU-hours."]}}